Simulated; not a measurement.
{"formula": "TeO2", "space_group": "P4_12_12", "property": "the electronic and static permittivities, Born charges and optical vibrations at Γ", "method": {"name": "the dielectric response, starting from the crystal as relaxed in HSE06+D3", "program": "our DFT code", "run_in": "HSE06+D3", "as_run": ["Our DFT code calculated the response to a field and the vibrations at Γ by perturbation theory in HSE06+D3, for the relaxed crystal. The force constants come from a coarser k-mesh than usual, and are corrected by the change that r²SCAN shows between the two."], "by_quantity": ["birefringence: HSE06+D3, of the electrons alone, at long wavelengths; in size", "refractive index: HSE06+D3, of the electrons alone, at long wavelengths"], "in_general": "Perturbation theory gives the electronic permittivity and, except in most magnets, the Born charges. Where it can't take the ground state's functional, another stands in. Harmonic vibrations give the ions' part. Against measurements, r²SCAN's electronic permittivity was typically 5% off (HSE06's 2%), at worst 31% high or 66% low, and the top frequency 3%. Across 120 crystals, r²SCAN's static permittivity was typically 4% off below 20, and 21% above. Our DFT code gives the electrons' response and force constants. A repeat uses VASP. Our own scripts take slopes where runs give only forces or Berry phases, impose symmetry and sum rules, find the modes, and apply Gonze and Lee's formulas."}, "notes": ["Our DFT code calculated the response to a field and the vibrations at Γ by perturbation theory in HSE06+D3, for the relaxed crystal. The force constants come from a coarser k-mesh than usual, and are corrected by the change that r²SCAN shows between the two."], "values": {"electronic_permittivity": 4.84, "static_permittivity": 20.4, "refractive_index": 2.2, "birefringence": 0.134, "lowest_optical_vibration_at_Γ_in_cm⁻¹": 64, "highest_vibration_at_Γ_without_the_longitudinal_shift_in_cm⁻¹": 810, "highest_vibration_at_Γ_with_the_longitudinal_shift_in_cm⁻¹": 837}, "structure": {"cell": {"a": 4.766, "c": 7.561}, "sites": [["Te", "4a", 0.024, 0.024, 0], ["O", "8b", 0.1402, 0.2566, 0.1864]], "relaxed_in": "HSE06+D3", "starting_structure": "a measured one from the Crystallography Open Database"}, "notes_on_the_results": {"notes": ["Electronic permittivity ε∞, with the ions held: 4.64 in the plane of a and b and 5.24 along c, with a mean of 4.84. Well below the gap and above the vibrations, the mean gives a refractive index of 2.200, and the birefringence is 0.134, with the higher index for a field along c.", "Born charges in e, as means over directions: Te +4.97 (principal values +3.24, +4.90 and +6.76), O −2.48 (principal values −4.47, −1.82 and −1.16).", "Static permittivity, with the ions free and the cell held: 19.7 in the plane of a and b and 21.7 along c, with a mean of 20.4. Of the 15.5 that the ions add to the mean, 4.09 comes from the vibration at 183 cm⁻¹ (kinetic energy 61% Te and 39% O), 2.89 from that at 89 cm⁻¹ (78% Te and 22% O) and 2.74 from that at 306 cm⁻¹ (83% O and 17% Te). The polar vibrations' mean frequency, weighted by what each adds and taken over inverse squares, is 160 cm⁻¹.", "Optical vibrations at Γ, without the longitudinal shift, run from 64 to 810 cm⁻¹, and number 33. The lowest one's kinetic energy is 51% Te and 49% O, and the highest one's 95% O. With the field that a long polar wave brings, the highest frequency in any direction is 837 cm⁻¹."]}, "run_times": {"this_calculation": ["Our DFT code, HSE06+D3 DFPT Γ-point phonons with their ground state (12 atoms, 32 k-points): 3.3 min on 16 vCPUs (AMD EPYC).", "Our DFT code, r²SCAN DFPT Γ-point phonons with their ground state (12 atoms, 32 k-points): 1.8 min on 4 vCPUs (AMD EPYC).", "Our DFT code, r²SCAN DFPT Γ-point phonons with their ground state (12 atoms, 75 k-points): 48 s on 16 vCPUs (AMD EPYC).", "Our DFT code, HSE06 single point (12 atoms, 18 k-points): 13 s on 16 vCPUs (AMD EPYC).", "Our DFT code, HSE06 DFPT permittivity and Born charges with their ground state (12 atoms, 18 k-points, 4×4×4 k-mesh for the field's response in a reduced basis, 18-point k-mesh for the exact exchange in that response): 14 min on 16 vCPUs (Intel Xeon).", "Together these used 4.9 vCPU-hours."]}}